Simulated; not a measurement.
{"formula": "Y2PtAl", "space_group": "P2_1/m", "property": "plasma frequency and Fermi velocity", "method": {"name": "r²SCAN", "program": "The DFT code and BoltzTraP2 26.3.1", "known_error": "In our tests on 28 metals, its plasma frequencies missed the measured ones by 13% in the median and were mostly too high, most of all in the magnets Fe and FeSn, at 1.7 and 2.6 times the measured."}, "notes": ["BoltzTraP2 interpolated the bands from 2153 irreducible k-points. The sums over the Fermi surface are at 300 K, without spin–orbit coupling. The plasma frequency is Drude's, unscreened. All electrons are taken to have one mean free path λ, which isn't calculated. Correlations that make electrons heavier are left out."], "values": {"plasma_frequency_eV": 2.97, "rms_fermi_velocity_1e5_m_per_s": 3.47, "resistivity_times_mean_free_path_1e-16_ohm_m2": 20.6, "lowest_plasma_frequency_eV": 2.2, "highest_plasma_frequency_eV": 3.4, "resistivity_times_mean_free_path_along_best_axis_1e-16_ohm_m2": 15.8, "resistivity_times_mean_free_path_along_worst_axis_1e-16_ohm_m2": 34.3}, "structure": {"cell": {"a": 5.987, "b": 4.435, "c": 7.596, "beta": 111.6}, "sites": [["Y", "2e", 0.1733, 0.25, 0.4116], ["Y", "2e", 0.7363, 0.25, 0.9293], ["Pt", "2e", 0.1716, 0.25, 0.7909], ["Al", "2e", 0.6182, 0.25, 0.2845]], "relaxed_in": "r²SCAN", "starting_structure": "a calculated one from the Alexandria database"}, "ground_state": {"method": "r²SCAN", "program": "dft", "energy_above_hull_meV_per_atom": 57, "magnetic_order": "none"}, "notes_on_the_results": {"notes": ["The plasma frequency is 3.40 eV along b, 3.18 at 12° from [101] and 2.20 at 2° from [10−1], with a root mean square of 2.97. On their own k-mesh, these sums have 0.66 states per eV and atom at the Fermi level.", "The resistivity times λ is 15.8 × 10⁻¹⁶ Ω m² along b, 18.9 at 14° from [101] and 34.3 along [10−1], with a harmonic mean of 20.6."]}, "run_times": {"this_property": ["r²SCAN single point with band energies, 8 runs (8 atoms, 240 k-points): from 7 s (bands at 110 k-points) to 21 s (bands at 1,076 k-points) on 16 vCPUs (AMD EPYC), summing to 1.9 min.", "BoltzTraP2, band interpolation and Boltzmann transport, 4 runs (8 atoms): from 3 s (6 bands, 110 irreducible k-points) to 24 s (7 bands, 2,153 irreducible k-points) on 4 vCPUs (AMD EPYC), summing to 37 s.", "Together these used 33 vCPU-minutes."]}}